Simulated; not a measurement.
{"step": "CH2C(CH2)N* → CH2CN* + CH2*", "covered_by": "Si*, 15 in the cell, or 13.0 a nm²", "face": "NiSi(111)", "about": "Part of a network of reactions for the thermal atomic layer deposition of NiSi on itself. The slab was cut from the crystal at rev-vdW-DF2's lattice (a = 5.156, b = 3.364, c = 5.600 Å), and is 8.2 Å thick, with its lowest 57% of atoms held and Ni and Si outermost. In rev-vdW-DF2 it had the lowest surface energy, by only 1 to 3%, of 39 endings of 9 low-index faces that aren't polar, each in its smallest cell, at chemical potentials midway between those of the film's equilibria with its two neighbouring solids. In rev-vdW-DF2's tests of this slab with Cl, CO and an adatom, a finer k-mesh than the energies' moved an energy of adsorption by up to 0.01 eV (0.8%), a wider cell (where the site was the same) by 0.009 eV (0.7%), and more held layers by 0.03 eV (2.3%), where the percentages are of those energies' mean size.", "method": "Plane-wave PAW DFT in our DFT code. rev-vdW-DF2 made the structures and vibrations, from starts that learned potentials proposed, and r²SCAN+rVV10, optB88-vdW and RPBE are single points on those structures. optB88-vdW is close kin to rev-vdW-DF2, so their agreement shows little. RPBE has no dispersion, so it binds large fragments too weakly, to the slab and to each other. A star marks what is adsorbed. Energies are electronic, with no zero-point energy unless they say so. PET-MAD ran with D3 dispersion. The slab is Ni42Si48, with its lowest 51 atoms held, in a cell of 1.16 nm² by 27.5 Å, with a dipole correction. Its k-mesh is 2×2 shifted for structures and 3×3 shifted for energies, which are extrapolated from a Gaussian smearing of 0.2 eV. Each energy had a search for lower electronic states. rev-vdW-DF2's also tested for a magnet, and the other methods have spin only where it found one. In a bond or a structure the slab's atoms are marked (s) and the layer's (l), and z is from the slab's highest atom under the layer alone. Atoms count as bonded within 1.22 times the sum of their covalent radii plus 0.1 Å, and hollows of different stacking aren't told apart. Wavenumbers are with the slab held still, so by the reduced mass the stretch of a bond to one of its atoms is too low, by up to about half where that atom is much the lighter. The layer is held still too, so the stretch of a heavy atom's bond to one of its light atoms can be several times too low. The layer serves as the surface. Its atoms stay near their places in the lowest arrangement found in which all touch the slab, and none of the slab's moves by over about 1.8 Å. Each energy is taken against that layer alone. Whatever the equation names is added to the whole layer. Whether such a layer would form, or last at a process's temperature, isn't tested here. Each reactant and product is at its lowest found, in a cell of its own with the whole layer.", "the_layer_alone_in_rev-vdW-DF2": {"copies_by_their_bonds": {"Si to 2 Si": 6, "Si to 2 Ni and 1 Si": 3, "Si to 1 Ni and 2 Si": 3, "Si to 1 Ni and 1 Si": 3}, "contacts_of_bonding_length_between_copies": {"Si–Si": 21}}, "search": "The learned potential PET-MAD began 18 scans and 40 guesses with the bonds half made, and refined the lowest. DFT tried 2 of its lowest paths, and a lower one may exist. Moves between sites are taken to be faster than the step.", "known_errors": ["Against 15 barriers of small molecules on Ru, Rh, Ir and NiAl, derived from measurements (three are those of functionals that match molecular beams, one of them RPBE), the mean absolute error was 0.41 eV (46% of the mean size) in rev-vdW-DF2, 0.50 (55%) in r²SCAN+rVV10, 0.35 (39%) in optB88-vdW and 0.16 (18%) in RPBE. On average rev-vdW-DF2 put the 7 from the gas 0.56 eV (77%) too low, the 5 splittings on the surface 0.29 eV (31%) too low and the 3 recombinations 0.28 eV (22%) too high. In rev-vdW-DF2, 29 differences between them of over 0.2 eV (0.87 on average) were 58% off, and 86% had the right sign. So rev-vdW-DF2 missed our pass mark (0.2 eV and 25%, with differences under 50% off and 85% right in sign). RPBE met it. Trends between faces are barely tested. No measured case had a halogen, a precursor or a large ligand, or was on Mo or a silicide.", "That check is of clean faces. Among spectators only two values were checked, water's binding among O on Ru and CO's barrier to burning among O on Rh (with 0.44 of a layer, against the measured 0.5), and the mean absolute error was 0.18 eV (20% of the mean size) in rev-vdW-DF2, 0.33 (37%) in r²SCAN+rVV10, 0.18 (21%) in optB88-vdW and 0.27 (30%) in RPBE. These are too few for a pass.", "A lower arrangement may exist. A fragment that is no step's reactant has seldom had such a start.", "Of 161 random states and tops on covered faces, a search twice as long from another seed found one lower by over 0.1 eV for 29 (18%), by 1.12 eV at most, and only a higher one for 25. It found one for 1 of the 2 that had none.", "In 14 random cases with no spin in the narrower cells, VASP's r²SCAN+rVV10 gave the saddles' heights over their two ends within 0.008 eV of this program's on average (1.0% of their mean size), and 0.04 eV at worst."], "outcome": "The top is a saddle that was converged on DFT's forces, with a negative curvature along its mode. DFT relaxations from its two sides gave the structures before and after it. Those could stop at 0.05 eV/Å, so either may be a shelf and no true minimum.", "top_above_the_reactants_eV": {"covered": {"rev-vdW-DF2": 2.49, "r²SCAN+rVV10": 2.71, "optB88-vdW": 2.44, "RPBE": 2.53, "range": "0.27 eV, 11% of their mean size (0.27 eV without RPBE)"}, "clean": {"rev-vdW-DF2": 1.95, "r²SCAN+rVV10": 2.1, "optB88-vdW": 2.02, "RPBE": 2.02}}, "top_above_the_products_eV": {"covered": {"rev-vdW-DF2": 2.35, "r²SCAN+rVV10": 2.63, "optB88-vdW": 2.33, "RPBE": 2.33, "range": "0.30 eV, 12% of their mean size (0.30 eV without RPBE)"}, "clean": {"rev-vdW-DF2": 1.65, "r²SCAN+rVV10": 1.77, "optB88-vdW": 1.7, "RPBE": 1.63}}, "reaction_energy_eV": {"covered": {"rev-vdW-DF2": 0.14, "r²SCAN+rVV10": 0.09, "optB88-vdW": 0.11, "RPBE": 0.19, "range": "0.10 eV, 75% of their mean size (0.05 eV without RPBE)", "signs": "agree"}, "clean": {"rev-vdW-DF2": 0.29, "r²SCAN+rVV10": 0.33, "optB88-vdW": 0.32, "RPBE": 0.4}}, "rise_of_the_top_from_the_clean_face_eV": {"rev-vdW-DF2": 0.9, "r²SCAN+rVV10": 1.28, "optB88-vdW": 0.67, "RPBE": 0.78, "range": "0.61 eV, 67% of their mean size (0.61 eV without RPBE)", "signs": "agree"}, "rates": {"about": "By transition-state theory, at kT/h over the highest in free energy of the top and the two sides, with no tunnelling, diffusion or count of equivalent paths. Where two fragments meet, a constant is per site, and is to be multiplied by both coverages. The adsorbate's atoms vibrate harmonically on a rigid slab, with imaginary modes and those under 50 cm⁻¹ raised to that, which understates the entropy of what is loosely bound. They leave out the layer's own vibrations and the entropy of its arrangements.", "°C": [200, 300, 400], "forward": {"rev-vdW-DF2_zero_point_change_to_the_top_eV": -0.13, "rev-vdW-DF2_prefactor_over_the_top_at_300_°C_per_s": "6.3e+12", "log10_rate_constant_per_s": {"rev-vdW-DF2": [-12.4, -8.0, -4.8], "r²SCAN+rVV10": [-14.8, -9.9, -6.5], "optB88-vdW": [-11.9, -7.5, -4.4], "RPBE": [-12.8, -8.3, -5.1], "range": [2.9, 2.4, 2.1], "range_without_RPBE": [2.9, 2.4, 2.1]}}, "backward": {"rev-vdW-DF2_zero_point_change_to_the_top_eV": -0.06, "rev-vdW-DF2_prefactor_over_the_top_at_300_°C_per_s": "5.6e+12", "log10_rate_constant_per_s": {"rev-vdW-DF2": [-11.7, -7.4, -4.3], "r²SCAN+rVV10": [-14.6, -9.8, -6.4], "optB88-vdW": [-11.5, -7.2, -4.2], "RPBE": [-11.5, -7.2, -4.2], "range": [3.1, 2.6, 2.2], "range_without_RPBE": [3.1, 2.6, 2.2]}}}, "in_rev-vdW-DF2": {"apart": {"CH2C(CH2)N*": "C to 1 Si; N to 2 Si", "CH2*": "C to 2 Si", "CH2CN*": "C to 1 Si; N to 2 Si"}, "along_the_path": {"before": {"eV_against_the_top_on_the_structures_mesh": -2.19, "parting_C1–C4_Å": 1.47, "bonded": "C to 1 Si (×2); N to 2 Si"}, "top": {"eV_against_the_top_on_the_structures_mesh": 0.0, "parting_C1–C4_Å": 2.38, "bonded": "C to 1 Si (×3); N to 2 Si"}, "after": {"eV_against_the_top_on_the_structures_mesh": -0.2, "parting_C1–C4_Å": 2.95, "bonded": "C to 1 Si (×3); N to 2 Si"}}, "at_the_top": {"bonds_to_the_slab_Å": {"C1–Si(l)": [1.81], "C4–Si(l)": [1.95], "C5–Si(l)": [1.96], "N8–Si(l)": [1.79, 1.84]}, "own_bonds_Å": {"C1–H2": 1.09, "C1–H3": 1.09, "C4–C5": 1.47, "C5–H6": 1.1, "C5–H7": 1.1, "C4–N8": 1.36}, "bader_charge_e": -3.17, "bader_charges_e": {"C1": -0.87, "H2": 0.04, "H3": 0.03, "C4": -0.06, "C5": -0.56, "H6": 0.03, "H7": 0.03, "N8": -1.8}, "work_function_eV": {"the_layer_alone": 4.43, "with_it": 4.25}, "wavenumbers_cm-1": "213i 150 204 253 324 367 416 527 545 619 642 653 676 766 954 1032 1112 1261 1323 1394 2924 3003 3020 3112", "structure_Å": "C1 0.00 0.00 4.56; H2 0.70 0.72 4.99; H3 -0.59 -0.56 5.29; C4 -1.80 0.55 3.10; C5 -2.98 -0.16 3.60; H6 -2.71 -1.02 4.22; H7 -3.71 0.47 4.14; N8 -1.85 1.81 2.58; Si(l) -0.09 -0.31 2.78; Si(l) -3.82 -0.81 1.96; Si(l) -0.31 1.81 1.57; Si(l) -2.97 2.99 1.83"}}, "doubts": ["Some of these results are doubtful; see the notes after them."], "notes_on_the_results": {"doubts": ["CH2C(CH2)N* on the clean face moves an atom of the slab by 0.97 Å, so it doesn't simply lie on the face as that was cut.", "The top moves an atom of the slab or the layer by 1.16 Å, so it doesn't simply lie on the face as that was cut.", "The clean face's top moves an atom of the slab by 1.12 Å, so it doesn't simply lie on the face as that was cut."]}, "run_times": ["a search for a fragment's layers with the learned potential PET-MAD (111 atoms): 1,681 s on 16 vCPUs (AMD EPYC).", "anneals by molecular dynamics, and relaxations with a learned potential, and not DFT (105 atoms): 44 s on one shared H100.", "relaxations with a learned potential, and not DFT (105 atoms): 4 s on one shared H100.", "rev-vdW-DF2 relaxation of a slab in our DFT code, 4 runs (105 atoms): 53 to 301 s each on 16 vCPUs (AMD EPYC, Intel Xeon).", "rev-vdW-DF2 single point on a slab in our DFT code, with a search for lower electronic states, 4 runs (105 to 113 atoms): 46 to 775 s each on 16 vCPUs (AMD EPYC, Intel Xeon).", "a search for a fragment's poses with the learned potential PET-MAD (113 atoms): 792 s on 16 vCPUs (Intel Xeon).", "a search for a step's saddles with the learned potential PET-MAD (113 atoms): 1,759 s on 16 vCPUs (Intel Xeon).", "rev-vdW-DF2 search for a saddle and its ends in our DFT code, with the learned potential PET-MAD choosing the steps (113 atoms): 1,531 s on 16 vCPUs (Intel Xeon).", "r²SCAN+rVV10 single point on a slab in our DFT code, with a search for lower electronic states, 2 runs (105 to 113 atoms): 157 to 355 s each on 16 vCPUs (AMD EPYC, Intel Xeon).", "optB88-vdW single point on a slab in our DFT code, with a search for lower electronic states, 2 runs (105 to 113 atoms): 111 to 203 s each on 16 vCPUs (Intel Xeon).", "RPBE single point on a slab in our DFT code, with a search for lower electronic states, 2 runs (105 to 113 atoms): 66 to 67 s each on 16 vCPUs (AMD EPYC, Intel Xeon).", "rev-vdW-DF2 force constants of an adsorbate by finite differences in our DFT code, 2 runs (113 atoms): 508 to 1,339 s each on 16 vCPUs (AMD EPYC, Intel Xeon)."]}